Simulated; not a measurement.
{"formula": "Ba2MgMoO6", "space_group": "Fm-3m", "property": "point defect", "of": {"defect": "Mg on Ba's site"}, "method": {"name": "DD-RSH-CAM supercell at one k-point, with the atoms held where r²SCAN left them after a search in PBEsol, and corrected for its size", "program": "VASP 6.6.1, with our DFT code for the band gap and the permittivities, and pydefect 0.10.1 for the correction"}, "notes": ["An electron that might trap itself beside it wasn't sought. This Mg has no valence electron left to give once the defect's charge is 0, so at +2 the further holes are on the host's atoms. Only the nearest neighbours are listed, so longer bonds may be left out.", "The remaining notes are on the crystal's structure and ground state.", "The gap in r²SCAN is typically 20 to 30% too narrow, by our tests."], "caution": "Some of these results are doubtful; see the notes after them.", "values": {"host_band_gap_eV": 4.49, "stable_charges": null, "transition_levels": [{"charges": "+2/+1", "above_valence_band_eV": null, "below_conduction_band_eV": null}, {"charges": "+1/0", "above_valence_band_eV": null, "below_conduction_band_eV": null}, {"charges": "0/-1", "above_valence_band_eV": 3.95, "below_conduction_band_eV": 0.54}]}, "structure": {"cell": {"a": 8.098}, "sites": [["Ba", "8c", 0.25, 0.25, 0.25], ["Mg", "4a", 0, 0, 0], ["Mo", "4b", 0.5, 0.5, 0.5], ["O", "24e", 0.2618, 0, 0]], "relaxed_in": "r²SCAN", "starting_structure": "a calculated one from the Materials Cloud three-dimensional crystals database, as copied in the data set Massive Atomic Diversity"}, "ground_state": {"method": "r²SCAN", "program": "our DFT code", "energy_above_hull_meV_per_atom": 0, "magnetic_order": "none"}, "notes_on_the_results": {"notes": ["Charges from +2 to −2 were calculated, in a supercell of 60 atoms whose images lie 9.9 Å apart. There, at one mean-value k-point, away from Γ, VASP relaxed 18 defect structures with PBEsol, and then, with r²SCAN, the best at each charge that the defect held. A relaxation stops, often at its first step in the second functional, once it is predicted to gain under 4 meV more in the first or 8 meV in the second, and that gain is counted. One that runs out of steps may have up to 50 meV left. The size correction (after Kumagai and Oba) uses a static permittivity of 23.", "VASP then ran DD-RSH-CAM on five of the defect's structures and on the perfect cell, with the atoms held. Those are the states that were stable in r²SCAN or might become so, and the hybrid hasn't tested any other charge. The valence-band top is the perfect cell's highest level, moved by r²SCAN's step from its k-point to the true top, and the gap of 4.5 eV is DD-RSH-CAM's by our DFT code. DD-RSH-CAM's share of exact exchange falls from 100% at short range to 22% at long range, which is the inverse of the crystal's electronic permittivity, and is half way between at 0.3 Å. Where a band edge is made of d levels whose shell isn't full, DD-RSH-CAM's gap can be far too wide: by 1 to 3 eV in the monoxides from MnO to NiO (Liu et al., 2020, J. Phys.: Condens. Matter 32, 015502). In our tests it is 0.7 eV too wide in TiO₂, whose shell is empty, and in LiCoO₂, whose cobalt has no moment, it is 6.5 eV where HSE06 gives 4.2.", "The study in r²SCAN has these doubts. A hole traps itself beside it by 0.58 eV, and in the perfect crystal by 0.47 eV, so the defect hardly binds it, and the energy and levels at a charge of +1 aren't counted. Whether a charge more positive than 0 is stable isn't known, since that turns on an energy that this method can't give. The hybrid ran only on its structures, so a level beside a charge of +1 isn't settled here either.", "As the Fermi level rises through the gap, the defect's charge seems to go from +2 to +1, then 0, then −1. (+2/+1) isn't settled, and came out 1.23 eV above the valence-band top and 3.26 eV below the conduction-band bottom. (+1/0) isn't settled, and came out 1.51 eV above the valence-band top and 2.98 eV below the conduction-band bottom. (0/−1) lies 3.95 eV above the valence-band top and 0.54 eV below the conduction-band bottom.", "Counting from the valence-band top, the study from r²SCAN's energies, in HSE06's gap of 3.5 eV, has (+2/+1) at 0.42 eV; (+1/0) at 0.58 eV. That puts (+2/+1) 3.03 eV and (+1/0) 2.87 eV below HSE06's conduction-band bottom. That study's energy at a charge of +1 isn't plain r²SCAN's, whose self-interaction tends to spread a carrier. The trapped hole's energy is taken from its orbital, as calculated in the same structure without that carrier. Not all of that study's levels are settled.", "At a charge of 0, it has 4 O at 2.06 Å, where Ba had 12 O at 2.86 Å (of which 8 O are now 3.10 to 3.78 Å away), and lies 1.1 Å off the site. At a charge of −1, with one unpaired electron and 79% of the atoms' spin on one Mo, it has 4 O at 2.07 Å, where Ba had 12 O at 2.86 Å (of which 8 O are now 3.10 to 3.81 Å away), and lies 1.1 Å off the site. At a charge of +1, with one unpaired electron and 73% of the atoms' spin on one O, it has 5 O at 2.06 to 3.03 Å, where Ba had 12 O at 2.86 Å (of which 7 O are now 3.08 to 3.82 Å away), and lies 1.1 Å off the site. At a charge of +2, it has 7 O at 2.12 to 2.98 Å, where Ba had 12 O at 2.86 Å (of which 5 O are now 3.09 to 3.61 Å away), and lies 0.8 Å off the site, and one O atom has moved 1.6 Å towards the defect's site, and two O have formed a bond of 1.49 Å.", "At a charge of −1, DD-RSH-CAM leaves a force of 1.6 eV/Å, net of any in the perfect cell, on an atom, so that state might gain up to some tenths of an eV by relaxing. With self-interaction taken out, the study in r²SCAN traps a hole 0.58 eV from the valence-band top, at a charge of +1. Methods can differ by half an eV or more on such a carrier, even on one structure.", "In the study in r²SCAN, the last electron at a charge of −1 is bound hardly more deeply, if at all, than one that traps itself in the perfect crystal, which gains 0.27 eV with its self-interaction avoided. So it may belong or pass to the host, and that charge may not be stable."], "on_the_method": {"known_error": "This sort of defect wasn't checked systematically, but donors' levels deeper than 0.1 eV were 0.4 eV from measured ones on average, and anion vacancies' 0.2 eV."}}, "run_times": {"this_property": ["Our DFT code, r²SCAN DFPT permittivity and Born charges with their ground state (10 atoms, 5×5×5 k-mesh, further k-points of its own for the field's response): 12 s on 4 vCPUs (AMD EPYC).", "Our DFT code, RPA@r²SCAN dielectric matrix at one q-point with its ground state (10 atoms, 4 k-points, 1,192 empty bands, 150 eV screening cutoff): 12 s on 16 vCPUs (Intel Xeon).", "Our DFT code, DD-RSH-CAM single point (10 atoms, 4×4×4 k-mesh): 18 s on 16 vCPUs (Intel Xeon).", "Our DFT code, r²SCAN single point (10 atoms, 4×4×4 k-mesh): 5 s on 4 vCPUs (AMD EPYC).", "Our DFT code, HSE06 single point (10 atoms, 4×4×4 k-mesh): 8 s on 16 vCPUs (AMD EPYC).", "Our DFT code, r²SCAN single point with band energies (10 atoms, 5×5×5 k-mesh, bands at 4 k-points): 6 s on 4 vCPUs (Intel Xeon).", "Our DFT code, r²SCAN DFPT Γ-point phonons, permittivity and Born charges with their ground state (10 atoms, 5×5×5 k-mesh, further k-points of its own for the field's response): 22 s on 16 vCPUs (Intel Xeon).", "pydefect, finite-size charge corrections, 33 runs: 1 to 3 s each on 4 vCPUs, summing to 66 s.", "Its runs, timed or not, include those on the perfect crystal, and the semilocal search for the defect's structures."]}}